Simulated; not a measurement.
{"step": "OC(O)CC(O)O* → CC(O)O* + CO2*", "face": "Ir(100)", "about": "Part of a network of reactions for the thermal atomic layer deposition of Ir on itself. The slab was cut from the crystal at rev-vdW-DF2's lattice (a = 3.859 Å), and is 7.7 Å thick, with its lowest 60% of atoms held. In rev-vdW-DF2 its surface energy is 22% above that of the lowest face that was tried, (111). In rev-vdW-DF2's tests of this slab with Cl, CO and an adatom, a finer k-mesh than the energies' moved an energy of adsorption by up to 0.009 eV (0.5%), a wider cell (where the site was the same) by 0.02 eV (0.9%), and more held layers by 0.06 eV (3.3%), where the percentages are of those energies' mean size. This face is as it was cut. A real clean Ir(100) takes on a denser, nearly hexagonal top layer, which many adsorbates undo, and which wasn't calculated.", "method": "Plane-wave PAW DFT in our DFT code. rev-vdW-DF2 made the structures and vibrations, from starts that learned potentials proposed, and r²SCAN+rVV10, optB88-vdW and RPBE are single points on those structures. optB88-vdW is close kin to rev-vdW-DF2, so their agreement shows little, and RPBE has no dispersion, so it binds large fragments too weakly. A star marks what is adsorbed. Each fragment is alone in its cell on a clean face, where a film that grows is crowded and rough. Energies are electronic, with no zero-point energy unless they say so. The slab is Ir80, with its lowest 48 atoms held, in a cell of 1.19 nm² by 25 Å, with a dipole correction. Its k-mesh is 2×2 shifted for structures and 3×3 shifted for energies, which are extrapolated from a Gaussian smearing of 0.2 eV. Each energy had a search for lower electronic states. rev-vdW-DF2's also tested for a magnet, and the other methods have spin only where it found one. Wavenumbers are with the slab held still, so by the reduced mass the stretch of a bond to one of its atoms is too low, by up to about half where that atom is much the lighter. Reactants and products are each at their lowest found, and apart, from runs that aren't among those timed here. Atoms count as bonded within 1.22 times the sum of their covalent radii plus 0.1 Å, and hollows of different stacking aren't told apart.", "search": "The learned potential PET-MAD began 18 scans and 40 guesses with the bonds half made, and refined the lowest, which it also tried at 24 other places. Another learned potential climbed from 32 copies of the lowest tops. DFT tried 4 of the lowest paths, and a lower one may exist. Moves between sites and conformers are taken to be faster than the step. One calculator jumped between all these structures, which is the likely cause of any warning on its trajectory's energy.", "known_errors": ["Against 15 barriers of small molecules on Ru, Rh, Ir and NiAl, derived from measurements (three are those of functionals that match molecular beams, one of them RPBE), the mean absolute error was 0.41 eV (46% of the mean size) in rev-vdW-DF2, 0.50 (55%) in r²SCAN+rVV10, 0.35 (39%) in optB88-vdW and 0.16 (18%) in RPBE. On average rev-vdW-DF2 put the 7 from the gas 0.56 eV (77%) too low, the 5 splittings on the surface 0.29 eV (31%) too low and the 3 recombinations 0.28 eV (22%) too high. In rev-vdW-DF2, 29 differences between them of over 0.2 eV (0.87 on average) were 58% off, and 86% had the right sign. So rev-vdW-DF2 missed our pass mark (0.2 eV and 25%, with differences under 50% off and 85% right in sign). RPBE met it. Trends between faces are barely tested. No measured case had a halogen, a precursor or a large ligand, or was on Mo or a silicide.", "No measured case had B, Si, P, a bare cluster or a C–C scission, and the error in an energy of formation grows with each atom.", "A random 162 steps were searched again on PET-MAD alone, about three times as hard and from another seed. In rev-vdW-DF2 its top was over 0.1 eV lower (about 14% of a typical barrier) in 24, and that much higher in 11. Only 10 of the lower ones were converged saddles that lead to the products, and those were at most 0.5 eV lower.", "As a test of the program alone, VASP made r²SCAN+rVV10 single points on the same structures for 1099 steps of smaller fragments without spin. Its barriers differed from our DFT code's by a mean 0.004 eV (0.6% of their mean size), and by at most 0.03."], "outcome": "The top is a saddle that was converged on DFT's forces, with a negative curvature along its mode. DFT relaxations from its two sides gave the structures before and after it. Those could stop at 0.05 eV/Å, so either may be a shelf and no true minimum.", "top_above_the_reactants_eV": {"rev-vdW-DF2": 1.19, "r²SCAN+rVV10": 1.27, "optB88-vdW": 1.17, "RPBE": 1.05, "range": "0.22 eV, 19% of their mean size (0.10 eV without RPBE)"}, "reaction_energy_eV": {"rev-vdW-DF2": 0.29, "r²SCAN+rVV10": 0.26, "optB88-vdW": 0.4, "RPBE": 0.24, "range": "0.16 eV, 54% of their mean size (0.14 eV without RPBE)", "signs": "agree"}, "rates": {"about": "By transition-state theory, at kT/h over the highest in free energy of the top and the two sides, with no tunnelling, diffusion or count of equivalent paths. Where two fragments meet, a constant is per site, and is to be multiplied by both coverages. The adsorbate's atoms vibrate harmonically on a rigid slab, with imaginary modes and those under 50 cm⁻¹ raised to that, which understates the entropy of what is loosely bound.", "°C": [200, 300, 400], "forward": {"rev-vdW-DF2_zero_point_change_to_the_top_eV": -0.06, "rev-vdW-DF2_prefactor_over_the_top_at_300_°C_per_s": "2.7e+13", "log10_rate_constant_per_s": {"rev-vdW-DF2": [1.3, 3.5, 5.0], "r²SCAN+rVV10": [0.4, 2.7, 4.4], "optB88-vdW": [1.6, 3.7, 5.2], "RPBE": [2.8, 4.7, 6.1], "range": [2.4, 2.0, 1.7], "range_without_RPBE": [1.2, 1.0, 0.8]}}, "backward": {"rev-vdW-DF2_zero_point_change_to_the_top_eV": 0.01, "rev-vdW-DF2_prefactor_over_the_top_at_300_°C_per_s": "2.8e+13", "log10_rate_constant_per_s": {"rev-vdW-DF2": [3.8, 5.5, 6.7], "r²SCAN+rVV10": [2.5, 4.5, 5.8], "optB88-vdW": [5.2, 6.7, 7.7], "RPBE": [4.7, 6.3, 7.4], "range": [2.7, 2.2, 1.9], "range_without_RPBE": [2.7, 2.2, 1.9]}}}, "in_rev-vdW-DF2": {"apart": {"OC(O)CC(O)O*": "O to 2 Ir (×2); C to 2 Ir", "CC(O)O*": "C to 4 Ir; O to 1 Ir", "CO2*": "O to 1 Ir; C to 2 Ir; O to 2 Ir"}, "along_the_path": {"before": {"eV_against_the_top_on_the_structures_mesh": -1.16, "parting_C2–C4_Å": 1.5, "bonded": "O to 2 Ir (×2); C to 2 Ir"}, "top": {"eV_against_the_top_on_the_structures_mesh": 0.0, "parting_C2–C4_Å": 2.08, "bonded": "O to 1 Ir; C to 2 Ir; O to 2 Ir"}, "after": {"eV_against_the_top_on_the_structures_mesh": -0.73, "parting_C2–C4_Å": 3.48, "bonded": "C to 2 Ir; O to 2 Ir"}}, "at_the_top": {"bonds_to_the_slab_Å": {"O1–Ir(s)": [2.11], "C4–Ir(s)": [1.97, 1.98], "O6–Ir(s)": [2.1, 2.12]}, "own_bonds_Å": {"O1–C2": 1.25, "C2–O3": 1.18, "C4–C5": 1.49, "C5–O6": 1.44, "C5–O7": 1.19}, "bader_charge_e": -1.1, "bader_charges_e": {"O1": -1.07, "C2": 1.85, "O3": -1.04, "C4": -0.34, "C5": 1.44, "O6": -0.89, "O7": -1.05}, "work_function_eV": {"clean": 5.81, "with_it": 6.39}, "d_band_centre_of_the_bonded_atoms_when_clean_eV": -2.02, "largest_move_of_a_slab_atom_Å": 0.13, "wavenumbers_cm-1": "370i 44 76 112 143 220 246 275 305 334 394 487 562 599 643 715 762 1004 1114 1763 1912", "structure_Å": "O1 0.00 0.00 2.08; C2 -0.13 -1.15 2.56; O3 -0.57 -1.71 3.50; C4 0.92 -2.58 1.46; C5 1.11 -3.75 2.35; O6 0.97 -4.96 1.60; O7 1.39 -3.80 3.51; Ir(s) -0.41 0.44 0.06; Ir(s) -0.48 -2.37 0.09; Ir(s) 2.34 -2.29 0.11; Ir(s) -0.48 -5.08 0.06; Ir(s) 2.41 -5.08 0.06"}}, "run_times": ["a search for a fragment's poses with the learned potential PET-MAD (87 atoms): 764 s on 16 vCPUs (Intel Xeon).", "a search for a step's saddles with the learned potential PET-MAD (87 atoms): 1,449 s on 16 vCPUs (Intel Xeon).", "rev-vdW-DF2 search for a saddle and its ends in our DFT code, with the learned potential PET-MAD choosing the steps, 2 runs (87 atoms): 1,003 to 3,232 s each on 16 vCPUs (AMD EPYC, Intel Xeon).", "rev-vdW-DF2 relaxation of a slab in our DFT code (80 atoms): 58 s on 16 vCPUs (Intel Xeon).", "rev-vdW-DF2 single point on a slab in our DFT code, with a search for lower electronic states, 3 runs (80 to 87 atoms): 29 to 873 s each on 16 vCPUs (AMD EPYC, Intel Xeon).", "r²SCAN+rVV10 single point on a slab in our DFT code, with a search for lower electronic states, 2 runs (80 to 87 atoms): 193 to 353 s each on 16 vCPUs (AMD EPYC).", "optB88-vdW single point on a slab in our DFT code, with a search for lower electronic states, 2 runs (80 to 87 atoms): 49 to 64 s each on 16 vCPUs (AMD EPYC).", "RPBE single point on a slab in our DFT code, with a search for lower electronic states, 2 runs (80 to 87 atoms): 56 to 76 s each on 16 vCPUs (AMD EPYC).", "searches for saddles and their ends with a learned potential, and not DFT (87 atoms): 27 s on one shared H100.", "rev-vdW-DF2 force constants of an adsorbate by finite differences in our DFT code, 2 runs (87 atoms): 396 to 589 s each on 16 vCPUs (AMD EPYC)."]}